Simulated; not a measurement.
{"formula": "AgZn3GaS5", "space_group": "P1", "property": "surface energy and band edges", "of": {"face": "(0 1 -1)", "terminations": ["Zn, with S at 0.10 Å and ZnS at 0.65 Å beneath it as cut", "S, with Zn at 0.13 Å and AgS at 0.70 Å beneath it as cut"]}, "method": {"name": "r²SCAN on a slab", "program": "dft"}, "notes": ["The cut breaks 5.7 Zn–S (2.33 to 2.38 Å), 2.3 Ag–S (2.53 to 2.54 Å) and 1.1 Ga–S (2.27 Å) bonds per nm², for the two new faces together.", "The slab's two sides differ, so its energy and stress are their means, and any pair of numbers is in the order of the terminations.", "The slab is bare and stoichiometric. A learned potential (PET-OMat) chose its cut.", "The remaining notes are on the crystal's structure and ground state.", "r²SCAN puts Cu's and Ag's filled d levels too high, so such a compound's gap is typically 0.6 to 1.1 eV too narrow, and can close."], "caution": "Some of these results are doubtful; see the notes after them.", "values": {"mean_surface_energy_J_per_m2": null, "ionisation_energy_eV": null, "electron_affinity_eV": null}, "structure": {"cell": {"a": 6.339, "b": 6.667, "c": 10.193, "alpha": 70.97, "beta": 90, "gamma": 89.96}, "sites": [["Ag", "1a", 0, 0, 0], ["Ag", "1a", 0.4981, 0.1329, 0.4015], ["Zn", "1a", 0.0056, 0.7866, 0.407], ["Zn", "1a", 0.0064, 0.4077, 0.1982], ["Zn", "1a", 0.497, 0.3434, 0.9973], ["Zn", "1a", 0.5087, 0.9243, 0.8072], ["Zn", "1a", 0.512, 0.5241, 0.6027], ["Zn", "1a", 1.0029, 0.596, 0.8029], ["Ga", "1a", 0.0052, 0.1915, 0.6002], ["Ga", "1a", 0.5057, 0.7268, 0.2027], ["S", "1a", 0.1007, 0.1283, 0.4016], ["S", "1a", 0.1356, 0.5154, 0.6051], ["S", "1a", 0.1349, 0.3567, 1.0011], ["S", "1a", 0.1393, 0.9303, 0.784], ["S", "1a", 0.1457, 0.7206, 0.2161], ["S", "1a", 0.6025, 0.9985, 0.0085], ["S", "1a", 0.6338, 0.6, 0.7976], ["S", "1a", 0.6369, 0.7737, 0.4], ["S", "1a", 0.6377, 0.4181, 0.1877], ["S", "1a", 0.6456, 0.1926, 0.6179]], "relaxed_in": "r²SCAN", "starting_structure": "a calculated one from the Materials Project", "slab": {"atoms": 100, "thickness_A": 23.1, "surface_cell": {"a": 6.34, "b": 13.88, "gamma": 90.0}}}, "ground_state": {"method": "r²SCAN", "program": "dft", "energy_above_hull_meV_per_atom": 13, "magnetic_order": "none"}, "notes_on_the_results": {"notes": ["As cut, the slab has an electric field inside, from a polar cut or from charge that passes between its sides, and it wasn't relaxed. Another termination of this face needn't have one. Such a field tilts a slab's levels, and makes its energy depend on its thickness. So its figures are unreliable, and none is given as a value."], "on_the_method": {"known_error": "None applies, since it gives no value."}}, "run_times": {"this_property": ["The learned potential PET-OMat, first guess at the structure, which DFT may not use (20 atoms): 10 s on 4 vCPUs (AMD EPYC).", "The learned potential PET-OMat, screening and relaxations of candidate slabs, 6 runs (at most 128 atoms): from 86 s (1 face) to 9.2 min (19 faces) on 16 vCPUs, summing to 21 min.", "r²SCAN single point, 27 runs: from 15 s (20 atoms, 64 k-points) to 13 min (100 atoms, 36 k-points, cell with vacuum) on 16 vCPUs (AMD EPYC), summing to 81 min.", "r²SCAN single point, 4 runs (20 atoms): from 20 s (32 k-points) to 39 s (48 k-points) on 4 vCPUs, summing to 1.8 min.", "r²SCAN relaxation in a fixed cell, 2 runs (3 k-points, cell with vacuum, 5 steps): 58 s (80 atoms) and 99 s (120 atoms) on 16 vCPUs (AMD EPYC).", "r²SCAN single point with band energies (120 atoms, 8 k-points, bands at 11 k-points, cell with vacuum): 6.6 min on 16 vCPUs (AMD EPYC).", "r²SCAN single point with band energies, 2 runs (20 atoms, 24 k-points, bands at 1 k-point): 31 s each on 4 vCPUs (AMD EPYC).", "HSE06 single point (20 atoms, 24 k-points): 31 s on 16 vCPUs (AMD EPYC).", "HSE06 single point (80 atoms, 2 k-points, cell with vacuum): 26 min on 16 vCPUs (AMD EPYC).", "Together these used 37 vCPU-hours.", "These runs were for 11 cuts of its faces together."]}}